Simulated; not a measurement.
{"material": "amorphous SiO₂/largely crystalline HfO₂ with an oxide layer of 50% Tb and 50% W", "family": "dipole layers between amorphous silica and largely crystalline hafnia", "design": {"dopant": "W", "codopant": "Tb", "share": 50}, "added_cations_1e14_per_cm2": {"Tb": 3.63, "W": 3.63}, "method": "Learned potentials made this structure. NEP89 quenched the two films, and PET-MAD relaxed them, and then, with every mass set to 25 u, melted the middle of the stack at 5000 K, held it at 3200 K for 4.5 ps, cooled it to 1400 K in 9 ps and then to 100 K, and relaxed it. r²SCAN in our DFT code at 500 eV (PAW, Γ point, dipole correction) then relaxed it for up to 12 steps, towards 0.12 eV/Å. Atoms tagged 0 stayed where the potentials put them, and those tagged 2 moved as one body. The undoped stacks' and crystalline oxides' values were calculated beforehand in our DFT code, with the same PAW files. A threshold shift is the vacuum step of a blank, which is the same stack with a layer of HfO₂, less this stack's. The learned potential is poor for open 4f shells, so it melted Y in place of Tb, and only the DFT relaxation tells the two apart. There Tb is trivalent, with its 4f electrons held in the core, so their levels are left out of the gap.", "check_against_measurements": "This method missed its check: for six elements, differences between mean shifts were 0.32 V off, where 0.25 was allowed and predicting no change gives 0.44. That supports a large change's direction, and not its size. The other quantities are unchecked. No measured shift was compared for Tb. No measured shift was compared for W.", "limits": "There is no silicon channel, gate metal or fixed charge, and the layer was put at the interface by hand. The potentials have no explicit long-range electrostatics. PET-MAD's energies favour large dipoles more than r²SCAN's do, so it probably exaggerates differences between layers. The slab's free faces can set its gap. The melt's height is fixed by an assumed volume for each oxide, which the added thickness mostly repeats.", "note": "This is one small glass. Its step scatters from glass to glass by 0.6 to 1.2 V, depending on the layer, so only the mean of many is a prediction. A state's shares are as our DFT code divides it among the atoms, and another division would give other shares.", "caution": "Some of these results are doubtful; see the notes after them.", "zero_of_the_shifts": "The blank only adds HfO₂ to HfO₂, which should shift nothing, yet its vacuum step lies 0.26 ± 0.05 V from that of the stack with no layer, for an unknown cause. So the zero of these shifts is unsure by about that much, and those from the blank were mostly more negative than the measured ones. This layer's mean shift is negative from the blank and positive from the stack with no layer, so the calculation doesn't show which way it moves a threshold.", "threshold_shift_of_all_cells_V": {"mean": -0.208, "standard_error": 0.063, "cells": 125, "mean_from_the_stack_with_no_layer": 0.048}, "left_out_of_the_mean_because": "the gap was under 0.2 eV", "r2SCAN": {"vacuum_step_hafnia_less_silica_eV": -3.487, "slab_gap_eV": 0.027, "highest_filled_state_shares": {"O": 0.96, "Si": 0.04, "Hf": 0.0, "Tb": 0.0, "W": 0.0}, "lowest_empty_state_shares": {"O": 0.36, "Si": 0.0, "Hf": 0.09, "Tb": 0.0, "W": 0.55}, "threshold_shift_V": 1.696, "largest_force_left_eV_per_angstrom": 0.728, "dopants": {"Tb": {"effective_coordination_number": 5.6, "oxygen_bond_angstrom": 2.297, "share_of_its_oxygens_on_Si": 0.57, "share_of_its_oxygens_on_Hf": 0.33}, "W": {"effective_coordination_number": 4.58, "oxygen_bond_angstrom": 1.844, "share_of_its_oxygens_on_Si": 0.11, "share_of_its_oxygens_on_Hf": 0.68}}, "Si_O_Si_bridges": 41, "oxygens_on_one_Si": 14, "O_O_bonds": 0}, "structure_from_the_learned_potentials": {"cell_angstrom": [10.5, 10.5, 30.0], "elements": "O O Si O Si O Si O O O O Si O Si O O Si O O O O O O Si O O O O Si O O O Si Si Si O O Si O O Si O Si O O Si Si O O Si O Si Si O Si Si O O O O O O O O O O O Si O O Si Si Hf O O Hf O Hf Hf O O O O O O Hf O Hf O O O O O Hf Hf O Hf Hf O O Hf Hf O O Hf Hf Hf O O Hf O Hf O O O O O O Hf Hf O O O Hf O Hf O O O O O O O O O O O O Hf O O O Hf Hf Tb O O O Tb O W O O O O O O Tb O O O W O O O Tb W O W O", "tags": "11100011000100101010111111001111011110100100110001010000101110011011010122222211221222221121222212211121121121211122221212121121112111112112112111111111111111111111111111", "positions_angstrom": [[4.918, 0.954, 10.085], [3.58, 6.456, 9.558], [8.429, 4.529, 11.727], [10.055, 2.446, 9.143], [4.059, 4.326, 6.193], [10.076, 6.903, 7.984], [2.605, 7.014, 12.945], [8.93, 3.879, 13.139], [9.13, 8.247, 6.106], [6.52, 6.773, 7.948], [8.006, 0.011, 6.038], [3.04, 7.876, 10.174], [5.602, 4.932, 6.127], [1.937, 6.441, 5.885], [1.42, 7.658, 9.903], [5.473, 0.71, 6.775], [5.395, 4.17, 14.599], [7.048, 4.171, 8.18], [8.03, 6.174, 11.921], [9.766, 10.467, 7.891], [8.97, 0.344, 10.357], [6.162, 7.846, 10.549], [3.566, 9.252, 9.463], [3.536, 0.43, 9.495], [2.819, 5.432, 12.559], [9.701, 4.588, 10.676], [3.003, 5.303, 5.347], [2.064, 6.485, 7.51], [1.504, 0.587, 14.761], [0.993, 9.602, 15.2], [1.621, 4.31, 9.551], [8.302, 8.812, 12.044], [3.913, 1.186, 6.619], [7.718, 7.538, 11.134], [3.7, 4.232, 12.024], [8.632, 2.529, 16.516], [7.199, 3.658, 11.21], [9.46, 9.825, 6.401], [5.048, 4.117, 12.99], [7.665, 1.368, 8.232], [1.809, 9.397, 6.142], [8.319, 7.743, 9.647], [6.841, 5.403, 7.124], [6.835, 9.361, 8.151], [2.929, 0.926, 15.554], [0.279, 3.518, 10.145], [6.793, 7.977, 9.006], [0.389, 10.054, 5.617], [3.007, 0.001, 5.91], [4.355, 1.589, 15.064], [3.948, 2.685, 5.9], [3.156, 4.898, 9.205], [1.074, 7.456, 8.345], [0.328, 6.162, 5.58], [9.141, 1.09, 8.907], [9.542, 6.713, 6.458], [1.767, 0.783, 13.185], [3.537, 4.511, 7.673], [4.073, 4.201, 10.442], [3.403, 8.822, 17.072], [7.459, 0.956, 12.454], [3.166, 1.264, 8.065], [1.465, 8.93, 7.705], [0.683, 2.597, 11.459], [3.286, 7.918, 11.776], [2.218, 7.992, 5.38], [9.736, 0.141, 12.989], [8.575, 10.467, 11.859], [8.254, 5.712, 6.344], [2.327, 0.776, 10.567], [6.946, 0.243, 7.281], [1.952, 1.681, 11.835], [9.786, 8.879, 24.216], [2.782, 2.382, 22.647], [8.031, 4.786, 24.643], [8.035, 0.971, 23.127], [9.781, 2.384, 22.644], [4.533, 0.971, 23.131], [3.286, 3.786, 17.597], [8.093, 1.022, 21.011], [2.783, 7.629, 22.631], [1.034, 10.023, 24.648], [9.606, 5.007, 19.667], [8.037, 10.028, 24.648], [9.785, 5.102, 22.828], [6.285, 8.88, 24.22], [6.283, 10.356, 22.838], [1.036, 6.217, 23.111], [7.023, 3.74, 20.246], [8.632, 5.743, 17.455], [4.531, 10.027, 24.653], [2.903, 10.399, 19.41], [9.789, 7.63, 22.628], [2.785, 3.635, 24.229], [6.284, 3.638, 24.224], [8.032, 2.342, 24.6], [7.503, 5.329, 19.177], [9.783, 3.636, 24.226], [9.786, 10.356, 22.832], [1.74, 5.193, 18.444], [2.814, 2.03, 20.118], [9.823, 7.426, 20.506], [4.536, 2.34, 24.604], [4.151, 5.997, 20.97], [6.456, 8.289, 20.358], [1.034, 0.97, 23.126], [10.174, 3.375, 20.743], [0.083, 0.072, 18.134], [1.034, 7.581, 24.586], [9.847, 0.123, 20.052], [1.035, 4.78, 24.644], [4.389, 7.117, 15.978], [5.38, 1.127, 16.323], [4.546, 1.4, 21.011], [6.284, 5.103, 22.823], [8.037, 7.587, 24.582], [6.28, 2.382, 22.644], [2.786, 5.1, 22.83], [2.78, 8.845, 20.763], [8.035, 6.22, 23.108], [3.738, 5.612, 17.019], [4.536, 4.784, 24.644], [7.012, 1.529, 18.42], [2.784, 8.878, 24.218], [3.674, 4.017, 19.55], [0.041, 2.021, 17.373], [1.03, 2.337, 24.601], [5.886, 9.767, 19.026], [0.913, 1.282, 20.947], [4.196, 1.941, 18.406], [6.286, 7.633, 22.63], [5.906, 8.527, 16.279], [1.074, 6.281, 21.059], [8.588, 8.807, 17.464], [0.368, 1.612, 15.35], [0.625, 9.097, 20.625], [4.538, 7.586, 24.582], [8.394, 8.002, 14.835], [6.42, 1.92, 20.405], [2.784, 10.354, 22.835], [8.518, 9.004, 20.25], [4.662, 8.811, 21.059], [4.535, 6.219, 23.109], [4.419, 10.386, 17.957], [5.792, 2.11, 11.623], [6.425, 3.956, 17.585], [0.521, 6.781, 16.239], [4.163, 3.271, 15.463], [8.785, 2.027, 14.073], [6.245, 6.84, 19.059], [6.875, 2.41, 16.865], [1.792, 2.462, 18.201], [7.984, 6.53, 20.921], [1.568, 3.823, 20.692], [1.042, 7.253, 13.001], [0.202, 4.049, 16.849], [0.08, 7.296, 18.659], [10.144, 8.561, 13.661], [7.815, 0.265, 15.562], [3.326, 7.336, 14.373], [9.662, 2.21, 19.244], [10.442, 5.707, 17.528], [3.115, 2.743, 12.251], [4.905, 1.324, 13.643], [6.637, 3.136, 14.962], [1.2, 8.74, 17.322], [2.609, 5.585, 20.152], [5.544, 5.665, 15.091], [7.638, 9.045, 16.047], [2.684, 7.346, 19.437]]}, "structure_after_r2SCAN": {"cell_angstrom": [10.5, 10.5, 30.0], "elements": "O O Si O Si O Si O O O O Si O Si O O Si O O O O O O Si O O O O Si O O O Si Si Si O O Si O O Si O Si O O Si Si O O Si O Si Si O Si Si O O O O O O O O O O O Si O O Si Si Hf O O Hf O Hf Hf O O O O O O Hf O Hf O O O O O Hf Hf O Hf Hf O O Hf Hf O O Hf Hf Hf O O Hf O Hf O O O O O O Hf Hf O O O Hf O Hf O O O O O O O O O O O O Hf O O O Hf Hf Tb O O O Tb O W O O O O O O Tb O O O W O O O Tb W O W O", "tags": "11100011000100101010111111001111011110100100110001010000101110011011010122222211221222221121222212211121121121211122221212121121112111112112112111111111111111111111111111", "positions_angstrom": [[4.935, 1.025, 10.051], [3.593, 6.501, 9.537], [8.741, 4.775, 11.929], [10.055, 2.446, 9.143], [4.059, 4.326, 6.193], [10.076, 6.903, 7.984], [2.487, 7.155, 12.833], [9.399, 4.45, 13.347], [9.13, 8.247, 6.106], [6.52, 6.773, 7.948], [8.006, 0.011, 6.038], [3.051, 7.933, 10.132], [5.602, 4.932, 6.127], [1.937, 6.441, 5.885], [1.436, 7.675, 9.894], [5.473, 0.71, 6.775], [5.325, 4.514, 14.327], [7.048, 4.171, 8.18], [8.038, 6.264, 11.941], [9.766, 10.467, 7.891], [9.025, 0.326, 10.346], [6.175, 7.878, 10.557], [3.575, 9.313, 9.445], [3.559, 0.479, 9.478], [2.7, 5.573, 12.454], [9.747, 4.702, 10.646], [3.003, 5.303, 5.347], [2.064, 6.485, 7.51], [1.44, 0.802, 14.606], [0.938, 9.88, 15.178], [1.591, 4.346, 9.513], [8.319, 8.846, 12.054], [3.913, 1.186, 6.619], [7.735, 7.614, 11.127], [3.574, 4.368, 11.915], [8.578, 3.017, 16.138], [7.693, 3.527, 11.832], [9.46, 9.825, 6.401], [5.004, 4.364, 12.735], [7.665, 1.368, 8.232], [1.809, 9.397, 6.142], [8.329, 7.773, 9.639], [6.841, 5.403, 7.124], [6.835, 9.361, 8.151], [2.898, 1.184, 15.363], [0.249, 3.566, 10.096], [6.793, 7.977, 9.006], [0.389, 10.054, 5.617], [3.007, 0.001, 5.91], [4.267, 1.902, 14.766], [3.948, 2.685, 5.9], [3.114, 4.961, 9.146], [1.074, 7.456, 8.345], [0.328, 6.162, 5.58], [9.141, 1.09, 8.907], [9.542, 6.713, 6.458], [1.765, 0.797, 13.041], [3.537, 4.511, 7.673], [4.008, 4.22, 10.362], [3.268, 9.053, 16.84], [7.348, 0.933, 12.286], [3.166, 1.264, 8.065], [1.465, 8.93, 7.705], [0.566, 2.629, 11.436], [3.306, 8.017, 11.729], [2.218, 7.992, 5.38], [9.655, 0.249, 13.004], [8.553, 10.486, 11.837], [8.254, 5.712, 6.344], [2.348, 0.915, 10.506], [6.946, 0.243, 7.281], [1.903, 1.785, 11.763], [9.358, 9.292, 23.769], [2.354, 2.795, 22.201], [7.603, 5.199, 24.196], [7.606, 1.385, 22.681], [9.352, 2.797, 22.198], [4.105, 1.385, 22.684], [3.406, 4.068, 17.317], [7.707, 1.512, 20.559], [2.354, 8.042, 22.184], [0.606, 10.437, 24.201], [9.116, 5.41, 19.262], [7.609, 10.441, 24.202], [9.356, 5.515, 22.382], [5.856, 9.294, 23.773], [5.854, 10.769, 22.392], [0.607, 6.63, 22.664], [6.52, 4.102, 19.724], [8.293, 6.07, 16.947], [4.102, 10.44, 24.207], [2.547, 10.783, 18.858], [9.361, 8.043, 22.182], [2.356, 4.048, 23.782], [5.855, 4.051, 23.777], [7.603, 2.755, 24.153], [7.091, 5.674, 18.667], [9.354, 4.049, 23.78], [9.357, 10.769, 22.386], [1.414, 5.738, 18.04], [2.412, 2.454, 19.752], [9.382, 7.835, 20.066], [4.107, 2.753, 24.158], [3.746, 6.464, 20.522], [6.09, 8.654, 19.963], [0.606, 1.384, 22.68], [9.706, 3.808, 20.314], [-0.147, 0.546, 17.728], [0.605, 7.994, 24.14], [9.404, 0.55, 19.546], [0.606, 5.193, 24.198], [4.283, 7.446, 15.831], [5.26, 1.496, 16.051], [4.086, 1.718, 20.64], [5.856, 5.516, 22.376], [7.608, 8.001, 24.135], [5.851, 2.796, 22.197], [2.357, 5.513, 22.384], [2.407, 9.358, 20.379], [7.606, 6.634, 22.662], [3.726, 5.942, 16.93], [4.107, 5.197, 24.198], [7.017, 1.896, 18.017], [2.355, 9.291, 23.772], [3.289, 4.365, 19.298], [-0.054, 2.47, 16.961], [0.601, 2.75, 24.154], [5.604, 10.344, 18.775], [0.548, 1.617, 20.53], [4.245, 2.332, 18.24], [5.858, 8.046, 22.183], [5.632, 9.115, 16.029], [0.623, 6.703, 20.623], [8.142, 9.6, 17.406], [0.364, 1.937, 15.049], [0.185, 9.508, 20.044], [4.109, 8.0, 24.135], [8.137, 8.559, 14.877], [5.932, 2.236, 19.829], [2.355, 10.768, 22.388], [8.072, 9.423, 19.987], [4.276, 9.226, 20.607], [4.106, 6.632, 22.663], [4.195, 10.729, 17.525], [5.841, 2.268, 11.485], [6.143, 4.236, 17.138], [0.176, 7.249, 15.769], [4.072, 3.584, 15.133], [8.746, 2.428, 13.586], [5.949, 7.309, 18.512], [6.846, 2.717, 16.447], [1.768, 2.864, 17.729], [7.526, 6.924, 20.482], [1.097, 4.23, 20.247], [0.944, 7.472, 12.803], [0.019, 4.495, 16.463], [-0.4, 7.672, 18.217], [10.098, 8.656, 13.789], [7.62, 0.932, 15.29], [3.128, 7.482, 14.3], [9.442, 2.652, 18.789], [10.096, 6.14, 17.026], [2.946, 2.929, 12.263], [4.849, 1.52, 13.386], [6.564, 3.475, 14.608], [1.079, 9.159, 17.352], [2.179, 5.997, 19.72], [5.44, 6.001, 14.85], [7.343, 9.735, 15.894], [2.229, 7.877, 19.1]]}, "notes_on_the_results": {"known_limit": "Where our DFT code holds a lanthanide's 4f shell in the core, it uses pslibrary's PAW files with an added f projector. That projector was set by agreement with VASP, so a repeat in VASP isn't wholly independent. "}, "run_times": ["melt and quench of 2 cells with the learned potential PET-MAD, 64 runs (170 atoms): 2,822 to 5,839 s each on 4 vCPUs (AMD EPYC, Intel Xeon).", "r²SCAN relaxation in our DFT code, 128 runs (170 atoms): 163 to 1,241 s each on 16 vCPUs (AMD EPYC, Intel Xeon).", "HSE06 single point in our DFT code, 3 runs (170 atoms): 606 to 1,069 s each on 16 vCPUs (AMD EPYC, Intel Xeon)."]}